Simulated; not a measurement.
{"formula": "Na2SrGeS4", "space_group": "R3c", "property": "relaxed structure and ground state", "method": {"name": "r²SCANh", "program": "dft", "in_general": "The crystal is relaxed with density functional theory in a plane-wave PAW code, using r²SCANh, a hybrid of r²SCAN with a tenth of exact exchange, with spin. DFT starts from a learned potential's guess (PET-MAD or PET-OMat) where that lies near the starting structure, and from the starting structure too where the guess goes far. A few collinear magnetic orders are tried wherever a moment survives, and the relaxation keeps the starting symmetry unless such an order lowers it. All this is at 0 K, for perfectly ordered crystals, without zero-point energy, spin–orbit coupling, a Hubbard U or long-range dispersion forces. Here r²SCAN relaxes each crystal first and searches its magnetic orders. r²SCANh then relaxes it again on a coarser k-mesh, and its energy is corrected to the usual mesh by the change that r²SCAN shows between the two. That leaves an error of about 2 meV per atom in an insulator, and up to 20 in a metal. Where both functionals give a crystal no moments and a gap of over 0.15 eV, and r²SCAN shows that the coarser mesh displaces its structure, that is corrected in the same way."}, "values": {"volume_Å3_per_atom": 23.34, "density_g_per_cm3": 2.97, "formation_energy_eV_per_atom": -1.407, "band_gap_eV": 3.87, "least_direct_gap_eV": 3.87, "magnetic_order": "none"}, "structure": {"cell": {"a": 23.652, "c": 6.938}, "sites": [["Na", "18b", 0.0064, 0.4649, 0], ["Na", "18b", 0.0674, 0.3581, 0.813], ["Sr", "18b", 0.145, 0.0104, 0.2738], ["Ge", "18b", -0.0004, 0.1911, 0.7779], ["S", "18b", 0.002, 0.2531, 0.5324], ["S", "18b", 0.0083, 0.1067, 0.6826], ["S", "18b", 0.074, 0.2534, 0.991], ["S", "18b", 0.1851, 0.4258, 0.6107]], "relaxed_in": "r²SCANh", "starting_structure": "a measured one from the Crystallography Open Database", "before_relaxation": {"space_group": "R3c", "cell": {"a": 23.543, "c": 6.946}, "sites": [["Na", "18b", 0.0043, 0.465, 0], ["Na", "18b", 0.0636, 0.3544, 0.8247], ["Sr", "18b", 0.1475, 0.0087, 0.2852], ["Ge", "18b", 0.0008, 0.1892, 0.7867], ["S", "18b", 0.0023, 0.2504, 0.5418], ["S", "18b", 0.0067, 0.1022, 0.6912], ["S", "18b", 0.0779, 0.2486, 0.9951], ["S", "18b", 0.1849, 0.4273, 0.6203]]}}, "measured": ["Measured at an unlisted temperature: a = 23.543 Å and c = 6.946 Å (Wu et al., Chemical Science, 2019; COD 1550650). The relaxed volume is 0.8% larger. In the measured cell, the relaxed fractional coordinates put every atom within 0.18 Å of its measured place."], "notes_on_the_results": {"notes": ["Relaxed Na₂SrGeS₄: space group R3c, 48 atoms in the primitive cell, 23.34 Å³ per atom, 2.97 g/cm³", "Neighbours: Na1 has 6 S at 2.80 to 2.99 Å [NaS₆ octahedron, angles 78 to 99°]. Na2 has 6 S at 2.80 to 3.29 Å. Sr has 7 S at 2.99 to 3.21 Å. Ge has 4 S at 2.20 to 2.23 Å [GeS₄ tetrahedron, angles 103 to 114°]. S1 has 1 Ge at 2.23 Å, 5 Na at 2.89 to 3.29 Å and 1 Sr at 3.21 Å. S2 has 1 Ge at 2.21 Å and 3 Sr (1 at 2.99, 1 at 3.03 and 1 at 3.05 Å). S3 has 1 Ge at 2.20 Å, 4 Na at 2.83 to 3.11 Å and 1 Sr at 3.18 Å. S4 has 1 Ge at 2.22 Å, 3 Na (2 at 2.80 and 1 at 2.99 Å) and 2 Sr at 3.12 and 3.13 Å. The shortest Na–Na distance is 3.35 Å, Na–Ge 3.41 Å, Sr–Ge 3.66 Å and Na–Sr 3.66 Å.", "DFT ends in this structure both from the starting structure and from a learned potential's guess. Those two relaxations were in r²SCAN, from whose result r²SCANh went on.", "Formation energy: −1.407 eV per atom, from bcc Na (space group Im-3m), fcc Sr (space group Fm-3m, ferromagnetic in the lowest state that our search found in r²SCANh, unlike the real metal; the moments lower it by about 15 meV per atom), Ge (space group Fd-3m) and orthorhombic S₈ (space group Fddd).", "Magnetism: no moments.", "r²SCAN had relaxed the crystal to 23.42 Å³ per atom.", "Band gap (r²SCANh): 3.87 eV, direct, at Γ. On this structure r²SCAN's gap is 3.22 eV, and direct."]}, "run_times": {"this_calculation": ["The learned potential PET-MAD, first guess at the structure, which DFT may not use (48 atoms): 16 s on 4 vCPUs (Intel Xeon).", "r²SCAN single point, 4 runs (48 atoms): from 26 s (8 k-points, spin-polarised) to 69 s (54 k-points) on 16 vCPUs, summing to 2.6 min.", "r²SCAN single point (48 atoms, 4 k-points): 27 s on 4 vCPUs (Intel Xeon).", "r²SCAN relaxation, 2 runs (48 atoms, 5 steps): 48 s (7 k-points) and 55 s (8 k-points) on 16 vCPUs (Intel Xeon).", "r²SCANh relaxation (48 atoms, 4 k-points, 4 steps): 50 s on 32 vCPUs (AMD EPYC).", "r²SCAN single point with band energies, 2 runs (48 atoms, 8 k-points): 32 s (bands at 9 k-points) and 50 s (bands at 26 k-points) on 16 vCPUs (AMD EPYC).", "r²SCANh single point with band energies (48 atoms, 5 k-points, bands at 2 k-points): 51 s on 32 vCPUs (AMD EPYC).", "Together these used 2.5 vCPU-hours."]}}